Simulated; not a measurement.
{"formula": "CeYGeCl2", "space_group": "P3m1", "property": "altermagnetism and spin splitting", "method": {"name": "r²SCAN+rVV10", "program": "dft", "known_error": "Its classing of a given order agreed with a second analysis for all 137 antiferromagnets in our tests, so it is as sure as the calculated order and structure."}, "notes": ["These values belong to the calculated collinear order, which may well not be the real one, and another order would have others.", "The remaining notes are on the crystal's structure and ground state.", "r²SCAN leaves the 4f electron of trivalent Ce at the Fermi level, which can make an insulator a metal. A partly filled 4f shell has several states in r²SCAN, and a calculation can end in one that is up to 0.1 eV per atom above the lowest.", "Beside the open 4f shell of trivalent Ce, Eu or Yb, the gap in r²SCAN+rVV10 usually opens at the 4f levels, and was 4 to 8 times too narrow in our tests on five oxides.", "r²SCAN+rVV10 can choose the wrong magnetic order, or give one to a crystal that really has none."], "caution": "The crystal's structure or ground state is in some doubt; see the notes after the results.", "values": {"is_altermagnet": false, "largest_spin_moment_within_a_sphere_μB": 1.01}, "structure": {"cell": {"a": 4.193, "c": 9.079}, "sites": [["Ce", "1a", 0, 0, 0], ["Y", "1b", "1/3", "2/3", 0.3641], ["Ge", "1c", "2/3", "1/3", 0.1882], ["Cl", "1a", 0, 0, 0.5267], ["Cl", "1b", "1/3", "2/3", 0.823]], "relaxed_in": "r²SCAN+rVV10", "starting_structure": "a calculated one from the Open Quantum Materials Database"}, "ground_state": {"method": "r²SCAN+rVV10", "program": "dft", "energy_above_hull_meV_per_atom": 18, "magnetic_order": "antiferromagnetic", "kind_of_order_is_decided_in_this_method": false}, "notes_on_the_results": {"notes": ["In the calculated order, spins are opposed in 2/3 of the Ce–Ce pairs at 4.19 Å. The real crystal's pattern can be another.", "It isn't an altermagnet, since a translation takes one spin's atoms to the other's, which makes the two spins' bands the same at every k-point. None of the orders that were searched is one.", "The remaining notes are on the crystal's structure and ground state.", "The magnetic order is undecided, since the lowest states are too close to rank with confidence."]}}